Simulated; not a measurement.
{"formula": "Ba2SrFeO6", "space_group": "Fm-3m", "property": "relaxed structure and formation energy", "method": {"name": "r²SCAN+U (U = 2.5 eV on Fe)", "program": "dft", "known_error": "On oxides and halides with a U in our tests, it missed measured formation enthalpies by 0.03 eV per atom and volumes by 1% on average. Its competing phases and elements may have used any of our builds. Put on one zero, their energies agreed within 0.13 meV per atom in nine of ten, but about one magnetic run in fifty ended in another state."}, "notes": ["A learned potential took the relaxation's first steps, and DFT finished it. No distortion of lower symmetry was looked for, except any that an order of spins or orbitals brings, so the crystal may be unstable against one.", "The hull is built from a list of measured and predicted phases of these elements, in the same method. Most of those were relaxed by a learned potential and then loosely by DFT, which in a few left the potential's cell as it was.", "The energies of the metals with a U, and of O₂, F₂ and Cl₂, each have a shift that is fitted to measured formation enthalpies.", "The states at the Fermi level are averaged over about 0.1 eV.", "The formation energy is relative to bcc Ba, fcc Sr (ferromagnetic in r²SCAN, unlike the real metal; the moments lower that metal by about 8 meV per Sr atom), Fe's fitted energy and O₂'s fitted energy.", "Our list of phases has no other structure of this formula, so none was compared.", "The relaxed crystal is itself among the listed phases, one from the Materials Project.", "r²SCAN+U can choose the wrong magnetic order, or give one to a crystal that really has none."], "caution": "Some of these results are doubtful; see the notes after them.", "values": {"formation_energy_eV_per_atom": -2.279, "energy_above_hull_meV_per_atom": 109, "band_gap_eV": 0.0, "states_at_fermi_level_per_eV_per_atom": 0.51, "unenhanced_sommerfeld_coefficient_mJ_per_K2_per_mol_of_atoms": 1.21, "density_g_per_cm3": 5.71, "volume_Å3_per_atom": 14.94, "magnetic_order": "ferromagnetic", "kind_of_order_is_decided_in_this_method": true, "net_moment_μB_per_formula_unit": 4.0, "dimensions_of_bonding": 3, "is_polar": false, "nearest_neighbours_Å": {"Fe–O": 1.84, "Sr–O": 2.37, "Ba–O": 2.99}, "neighbours": {"Ba": "12 O at 2.99 Å [BaO₁₂ cuboctahedron]", "Sr": "6 O at 2.37 Å [SrO₆ octahedron]", "Fe": "6 O at 1.84 Å [FeO₆ octahedron]", "O": "1 Fe at 1.84 Å, 1 Sr at 2.37 Å and 4 Ba at 2.99 Å"}, "shortest_distances_of_other_pairs_Å": {"Ba–Sr": 3.65, "Ba–Fe": 3.65}, "lowest_mixture_of_other_formulas": [{"formula": "Sr2FeO4", "space_group": "I4/mmm", "share_of_atoms": 0.35, "formation_energy_eV_per_atom": -2.517, "structure_is_from": "the Materials Project"}, {"formula": "Ba2FeO4", "space_group": "I4/mmm", "share_of_atoms": 0.35, "formation_energy_eV_per_atom": -2.434, "structure_is_by_analogy": true}, {"formula": "BaO2", "space_group": "I4/mmm", "share_of_atoms": 0.3, "formation_energy_eV_per_atom": -2.186, "structure_is_from": "the Materials Project"}], "energy_above_that_mixture_meV_per_atom": 109}, "structure": {"cell": {"a": 8.423}, "sites": [["Ba", "8c", 0.25, 0.25, 0.25], ["Sr", "4a", 0, 0, 0], ["Fe", "4b", 0.5, 0.5, 0.5], ["O", "24e", 0.281, 0, 0]], "relaxed_in": "r²SCAN+U (U = 2.5 eV on Fe)", "before_relaxation": {"source": "a calculated one from the Open Quantum Materials Database", "space_group": "I4/m", "cell": {"a": 5.943, "c": 8.442}, "sites": [["Ba", "4d", 0, 0.5, 0.25], ["Sr", "2a", 0, 0, 0], ["Fe", "2b", 0, 0, 0.5], ["O", "4e", 0, 0, 0.28], ["O", "8h", 0.2616, 0.299, 0]]}}, "notes_on_the_results": {"notes": ["The crystal's relaxation began in space group I4/m with 10 atoms in the primitive cell, and ended within 0.03 Å of the higher symmetry of space group Fm-3m.", "Through its 12 O, Ba shares faces with 6 Ba, 4 Sr and 4 Fe, and corners with 12 Ba. Through its 6 O, Sr shares faces with 8 Ba, and corners with 6 Fe. Through its 6 O, Fe shares faces with 8 Ba, and corners with 6 Sr.", "The Ba₂FeO₄ in the mixture lies 25 meV per atom below a measured form, which is in space group P2_1/c (COD 4318033).", "The Fe ions lie on a symmetry axis and, by a rough count from the net moment, may have their d level partly filled. Uniform strains that split it led to no clearly lower state, but no run started from a Jahn–Teller distortion that alternates from ion to ion. So r²SCAN+U could have missed a gap that needs such a distortion, or an order of the orbitals or charges.", "Occupations of the d shells' natural orbitals, out of 1 for each spin, with U = 2.5 eV on Fe: Fe, majority 0.99 × 3, 0.65 × 2 and minority 0.45 × 2, 0.22 × 3.", "The electrons with a U may settle in several states, and this is the lowest that a search found in this cell.", "The crystal comes out as a metal with its U, which suits insulators: a U favours moments, and an order of charges or orbitals that would open a gap can be missed."]}, "run_times": {"relaxation_and_ground_state": ["The learned potential PET-OMat, first guess at the structure, which DFT may not use (10 atoms): 8 s on 4 vCPUs (AMD EPYC).", "r²SCAN+U single point, 28 runs (spin-polarised): from 5 s (10 atoms, 4×4×4 k-mesh) to 61 s (10 atoms, 1,024 k-points) on 4 vCPUs (AMD EPYC), summing to 6.5 min.", "r²SCAN+U single point (40 atoms, 64 k-points, spin-polarised, light settings): 48 s on 16 vCPUs (AMD EPYC).", "r²SCAN+U search for the lowest filling of the orbitals, 2 runs (10 atoms, 16 k-points, spin-polarised, light settings): 6 to 8 s each on 4 vCPUs (AMD EPYC).", "r²SCAN+U relaxation, 6 runs (spin-polarised): from 16 s (10 atoms, 7×7×7 k-mesh, 4 steps) to 3.3 min (40 atoms, 256 k-points, 4 steps) on 16 vCPUs (AMD EPYC), summing to 8.3 min.", "r²SCAN+U single point (10 atoms, 5×5×5 k-mesh, light settings): 4 s on 4 vCPUs (AMD EPYC).", "r²SCAN+U single point with band energies, 3 runs (10 atoms, 1,024 k-points, spin-polarised): from 10 s (bands at 13 k-points) to 19 s (bands at 68 k-points) on 16 vCPUs (AMD EPYC), summing to 39 s.", "Together these used 3.1 vCPU-hours."]}}